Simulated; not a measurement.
{"formula": "AgAuSn2", "space_group": "R3m", "property": "electric field gradients and quadrupole couplings", "method": {"name": "r²SCAN", "program": "dft", "known_error": "These runs use's own PAW data, which differ from the ground state's."}, "notes": ["The gradients are for atoms at rest. Vzz is the tensor's principal value of largest size. A coupling is the size of eQVzz/h, for the isotope's tabulated quadrupole moment Q (Stone, IAEA, INDC(NDS)-0833, 2021). A site's number counts its element's sites in the structure's order.", "Spin–orbit coupling is left out, which can move the gradients at and beside Au and Sn. In our tests it moved some heavy elements' by next to nothing, and Bi's in Bi₂Se₃ by over half.", "The remaining notes are on the crystal's structure and ground state.", "r²SCAN puts grey tin, the reference for Sn, about 0.1 eV per atom too far below white tin, the metal (against the real difference in Mehl et al., arXiv:2010.07168). So a metal's formation energy can be about 0.1 eV too high for each Sn atom, as our fit to measured intermetallics also finds, with a wide scatter. That changes its energy above the hull only where elemental Sn is a competing phase."], "caution": "Some of these results are doubtful; see the notes after them.", "values": {"sites": {"Ag": {"Vzz_1e21_V_per_m2": -2.15, "asymmetry": 0.0}, "Au": {"Vzz_1e21_V_per_m2": 6.66, "asymmetry": 0.0, "Vzz_axis": "along c (towards a neighbouring Ag)", "isotope": "197Au", "quadrupole_coupling_size_MHz": 88.1, "highest_NQR_line_MHz": 44.1}, "Sn1": {"Vzz_1e21_V_per_m2": 6.98, "asymmetry": 0.0}, "Sn2": {"Vzz_1e21_V_per_m2": 6.09, "asymmetry": 0.0}}}, "structure": {"cell": {"a": 4.381, "c": 17.041}, "sites": [["Ag", "3a", 0, 0, 0], ["Au", "3a", 0, 0, 0.1702], ["Sn", "3a", 0, 0, 0.5775], ["Sn", "3a", 0, 0, 0.7633]], "relaxed_in": "r²SCAN", "starting_structure": "a calculated one from the Alexandria database"}, "ground_state": {"method": "r²SCAN", "program": "dft", "energy_above_hull_meV_per_atom": 114, "magnetic_order": "none"}, "notes_on_the_results": {"notes": ["By Löwdin's projections in the DFT code, Au's d orbitals hold 9.60 electrons, and dxy + dx²−y² − (dxz + dyz)/2 − dz² is −0.05, with z along the axis of Vzz. These counts move charge from anions to cations, so they compare only between sites with like neighbours, and to about 0.03 electron. A positive imbalance makes Vzz more positive, but uneven p orbitals, which aren't counted, often outweigh it.", "The gradient at Au is less sure than the known error says. Those of linear gold(I) were 11 to 38% too small, and those of square-planar gold(III) up to 1.9 mm/s off, most of all where the measured one is near zero.", "At Ag, Sn1 and Sn2, a coarser mesh of k-points may change the gradient by up to a quarter, or by 0.04 × 10²¹ V/m² where it is small."]}, "run_times": {"this_property": ["r²SCAN single point with electric field gradients (4 atoms, 12,800 k-points): 3.6 min on 4 vCPUs (Intel Xeon).", "r²SCAN single point with electric field gradients on a coarser k-mesh as a check (4 atoms, 5,324 k-points): 1.7 min on 4 vCPUs (Intel Xeon).", "r²SCAN single point (4 atoms, 2,560 k-points): 51 s on 4 vCPUs (Intel Xeon).", "Together these used 25 vCPU-minutes."]}}